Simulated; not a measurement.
{"formula": "Sr2ZnRhO6", "space_group": "Fm-3m", "property": "refractive index and optical absorption", "method": {"name": "r²SCAN by independent particles, moved to HSE06's gap, without excitons, local fields, phonons or spin–orbit coupling", "program": "dft", "known_error": "We have no test on magnets, and in our tests on 54 other crystals with direct gaps over 1.2 eV, it missed the refractive index measured below the gap by 3% on average."}, "notes": ["The onsets share the error of HSE06's gap. In our one test on a magnet of a 4d or 5d metal HSE06's gap was about 2 eV wider than the measured one, and in 44 magnetic insulators of 3d metals it missed by 0.7 eV on average.", "The remaining notes are on the crystal's structure and ground state.", "r²SCAN can choose the wrong magnetic order, or give one to a crystal that really has none."], "caution": "Some of these results are doubtful; see the notes after them.", "structure": {"cell": {"a": 7.885}, "sites": [["Sr", "8c", 0.25, 0.25, 0.25], ["Zn", "4a", 0, 0, 0], ["Rh", "4b", 0.5, 0.5, 0.5], ["O", "24e", 0.257, 0, 0]], "relaxed_in": "r²SCAN", "starting_structure": "a calculated one from the Open Quantum Materials Database"}, "values": {"refractive_index_at_long_wavelengths": 3.1, "electronic_permittivity": 9.59, "refractive_index_at_589_nm": 1.8, "abbe_number": null, "onset_of_direct_absorption_at_1_per_μm_eV": 1.12, "onset_above_band_gap_eV": 0.16, "onset_of_direct_absorption_at_10_per_μm_eV": 1.46, "direct_absorption_at_589_nm_per_μm": 38, "efficiency_of_an_ideal_solar_cell_0.5_μm_thick_by_direct_absorption_percent": 26.1}, "ground_state": {"method": "r²SCAN", "program": "dft", "energy_above_hull_meV_per_atom": 0, "magnetic_order": "antiferromagnetic"}, "notes_on_the_results": {"notes": ["Every transition is moved up by 0.70 eV, which makes the least direct gap 0.96 eV, as in HSE06. That is also its band gap.", "The transition across r²SCAN's least direct gap is forbidden or nearly so: its Kane energy 2|p|²/m is under 0.01 eV. The first transition at that point whose mean Kane energy is 1 eV or more lies 0.89 eV higher.", "Some polarisation reaches 1 per μm at 1.04 eV, and at 1.41 eV all of them do, a spread of 0.37 eV. In between, the strongest absorption falls back to 1.6 per μm, at 1.36 eV.", "Up to 8 eV, the mean ε₂, smoothed by 0.1 eV, has peaks of 18 at 1.8 eV and 11 at 4.3 eV.", "Light of 589 nm lies above the direct gap, so the index there is the real part of a complex one, which we haven't tested and which can change fast with the wavelength. The mean index doesn't rise from 656 nm to 486, where it is 2.89 and 2.21, so it has no Abbe number.", "Sunlight (AM1.5G) offers 50.5 mA/cm² above the band gap of 0.96 eV, of which a film 500 nm thick on a mirror, with no reflection at its front, absorbs 42.6. With only the radiative loss of a perfect absorber with that gap, a film's efficiency would be 26.1%. That is as uncertain as the absorption near the edge.", "The shift exceeds the gap that it corrects, so the strength of the absorption near the edge is uncertain. Where that absorption is strong, the index is uncertain too, even at long wavelengths. In a magnet one shift for all transitions is crude, and those within an ion's own shell, which colour many such crystals, are missing. Its magnetic order, with its orbitals, has less symmetry than the given structure, and so adds to any difference between polarisations. Domains, or warmth, would average that part out.", "The order of its spins splits polarisations that the given structure makes alike, so the spread of the onsets is unsure, and the birefringence may owe something to that order.", "HSE06 can hold up moments and open a false gap in a compound of a 4d or 5d metal that is really a metal, as many ruthenates and molybdates are.", "The remaining notes are on the crystal's structure and ground state.", "Without a U, the gap in r²SCAN of a compound with moments on an open d shell can be several times too narrow.", "The ground state leaves out spin–orbit coupling, which is strong on Rh, and can change or remove the moments, and with them the order and any gap."]}, "run_times": {"this_property": ["HSE06 single point with band energies, 3 runs (20 atoms, 32 k-points, spin-polarised): from 31 s to 36 s (both of those: bands at 2 k-points) on 16 vCPUs (Intel Xeon), summing to 1.7 min.", "PBEsol+U single point, 6 runs (20 atoms, 18 k-points, spin-polarised): 11 to 14 s each on 4 vCPUs (Intel Xeon), summing to 72 s.", "PBEsol+U search for the lowest filling of the orbitals (20 atoms, 18 k-points, spin-polarised, light settings): 38 s on 4 vCPUs (Intel Xeon).", "r²SCAN single point with independent-particle optics (20 atoms, 150 k-points, 75-point k-mesh for the optics, 171 bands, k·p interpolation between the k-points, spin-polarised): 2.9 min on 4 vCPUs (Intel Xeon).", "r²SCAN single point with independent-particle optics (20 atoms, 150 k-points, 1 k-point for the optics, 54 empty bands, spin-polarised): 34 s on 16 vCPUs (Intel Xeon).", "Together these used 55 vCPU-minutes."]}}